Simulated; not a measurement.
{"formula": "Cd3Mn5Cl16", "space_group": "Cm", "property": "magnetic ground state among collinear orders", "method": {"name": "r²SCAN+U (U = 1.7 eV on Mn)", "program": "dft", "known_error": "On oxides and halides with a U in our tests, it told rightly whether a magnet has a net moment or is an antiferromagnet in 158 of 184, missed measured ordered moments by 0.3 μB on average, and gave an order to 10 of 11 that really have none. Its competing phases and elements may have used any of our builds. Put on one zero, their energies agreed within 0.13 meV per atom in nine of ten, but about one magnetic run in fifty ended in another state."}, "notes": ["The moments are spins alone, and a site's is that within a sphere whose radius is about 0.4 of its atom's shortest bond.", "A label such as Mn1 counts that element's sites, in the structure's order.", "In our tests on five chlorides and bromides, the gap in r²SCAN with a U was up to 1.5 eV too narrow."], "caution": "Some of these results are doubtful; see the notes after them.", "values": {"magnetic_order": "ferrimagnetic", "kind_of_order_is_decided_in_this_method": true, "net_moment_μB_per_formula_unit": 5.0, "magnetisation_T": 0.1, "site_moments_μB": {"Mn1": -4.5, "Mn2": -4.52, "Mn3": 4.51, "Mn4": 4.51, "Cl2": 0.04, "Cl7": 0.07, "Cl8": 0.05, "Cl11": 0.05, "Cl12": -0.05}, "list_of_orders": [{"order": "the ground state's order (spins opposed in none of the Mn4–Mn4 pairs at 3.73 Å, none of the Mn3–Mn4 pairs at 3.78 Å, none of the Mn1–Mn2 pairs at 3.78 Å, all of the Mn2–Mn4 pairs at 4.67 Å and all of the Mn1–Mn3 pairs at 4.69 Å)", "energy_meV_per_magnetic_atom": -8.7}, {"order": "spins opposed in none of the Mn4–Mn4 pairs at 3.73 Å, none of the Mn3–Mn4 pairs at 3.78 Å, all of the Mn1–Mn2 pairs at 3.78 Å, all of the Mn2–Mn4 pairs at 4.67 Å and all of the Mn1–Mn3 pairs at 4.69 Å", "energy_meV_per_magnetic_atom": -8.0}, {"order": "spins opposed in none of the Mn4–Mn4 pairs at 3.73 Å, all of the Mn3–Mn4 pairs at 3.78 Å, none of the Mn1–Mn2 pairs at 3.78 Å, all of the Mn2–Mn4 pairs at 4.67 Å and all of the Mn1–Mn3 pairs at 4.69 Å", "energy_meV_per_magnetic_atom": -7.6}, {"order": "spins opposed in all of the Mn4–Mn4 pairs at 3.73 Å, half of the Mn3–Mn4 pairs at 3.78 Å, none of the Mn1–Mn2 pairs at 3.78 Å, half of the Mn2–Mn4 pairs at 4.67 Å and all of the Mn1–Mn3 pairs at 4.69 Å", "energy_meV_per_magnetic_atom": -4.6}, {"order": "parallel spins", "energy_meV_per_magnetic_atom": 0}]}, "structure": {"cell": {"a": 13.087, "b": 7.537, "c": 11.809, "beta": 90.5}, "sites": [["Cd", "2a", 0, 0, 0], ["Cd", "4b", 0.0844, 0.2526, 0.5001], ["Mn", "2a", 0.3373, 0, 0.5014], ["Mn", "2a", 0.4998, 0, 0.7675], ["Mn", "2a", 0.8332, 0, 0.2648], ["Mn", "4b", 0.2528, 0.2526, 0.0004], ["Cl", "2a", 0.0012, 0, 0.3762], ["Cl", "2a", 0.1735, 0, 0.1129], ["Cl", "2a", 0.1738, 0, 0.616], ["Cl", "2a", 0.3354, 0, 0.8852], ["Cl", "2a", 0.4958, 0, 0.3781], ["Cl", "2a", 0.6564, 0, 0.6358], ["Cl", "2a", 0.6809, 0, 0.1276], ["Cl", "2a", 0.8294, 0, 0.8809], ["Cl", "4b", 0.0876, 0.2532, 0.8811], ["Cl", "4b", 0.2553, 0.2493, 0.3818], ["Cl", "4b", 0.4086, 0.2653, 0.131], ["Cl", "4b", 0.4211, 0.2294, 0.6322]], "relaxed_in": "r²SCAN+U (U = 1.7 eV on Mn)", "starting_structure": "a calculated one from the Alexandria database"}, "ground_state": {"method": "r²SCAN+U", "program": "dft", "energy_above_hull_meV_per_atom": 10}, "notes_on_the_results": {"notes": ["By their coarse meshes of k-points, the list's energies can be several meV off.", "Spins are parallel out to 3.81 Å, and opposed in all of the Mn2–Mn4 pairs at 4.67 Å and in all of the Mn1–Mn3 pairs at 4.69 Å.", "This is the lowest state found from 37 collinear starts. The list's distances and energies, per Mn, are from rougher runs with fewer k-points, on the structure relaxed from parallel spins. With the full k-points, and relaxed only where that promised a gain, this state lies 8.7 meV per Mn below parallel spins. Relaxing this order promised next to no gain, so its structure is the one to which the parallel start relaxed. The list leaves out further states, from −6.9 up."]}}